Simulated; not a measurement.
{"formula": "ZnGeAsP", "space_group": "Cc", "property": "point defect", "of": {"defect": "Ge vacancy"}, "method": {"name": "HSE06 supercell at one k-point, with the atoms held where r²SCAN left them after a search in PBEsol, and corrected for its size", "program": "VASP 6.6.1, with our DFT code for the band gap and the permittivities, and pydefect 0.10.1 for the correction"}, "notes": ["Charges from +2 to −4 were calculated, in a supercell of 48 atoms whose images lie 10.3 Å apart. There, at one mean-value k-point, away from Γ, VASP relaxed 50 defect structures with PBEsol, and then, with r²SCAN, the best at each charge that the defect held. A relaxation stops, often at its first step in the second functional, once it is predicted to gain under 4 meV more in the first or 8 meV in the second, and that gain is counted. One that runs out of steps may have up to 50 meV left. The size correction (after Kumagai and Oba) uses a static permittivity of 13.3 to 13.7 by axis.", "VASP then ran HSE06 on six of the defect's structures and on the perfect cell, with the atoms held. Those are the states that were stable in r²SCAN or might become so, and the hybrid hasn't tested any other charge. The valence-band top is the perfect cell's highest level, moved by r²SCAN's step from its k-point to the true top, and the gap of 1.6 eV is HSE06's by our DFT code.", "The remaining notes are on the crystal's structure and ground state.", "The gap in r²SCAN is typically 20 to 30% too narrow, by our tests."], "caution": "Some of these results are doubtful; see the notes after them.", "values": {"host_band_gap_eV": 1.61, "stable_charges": null, "transition_levels": [{"charges": "+2/0", "above_valence_band_eV": 0.0, "below_conduction_band_eV": 1.6}, {"charges": "0/-2", "above_valence_band_eV": null, "below_conduction_band_eV": null}, {"charges": "-2/-4", "above_valence_band_eV": null, "below_conduction_band_eV": null}]}, "structure": {"cell": {"a": 7.87, "b": 7.863, "c": 6.72, "beta": 125.5}, "sites": [["Zn", "4a", 0, 0.1345, 0], ["Ge", "4a", 0.0136, 0.3798, 0.5001], ["As", "4a", 0.1341, 0.1245, 0.7501], ["P", "4a", 0.1317, 0.3781, 0.2505]], "relaxed_in": "r²SCAN", "starting_structure": "a calculated one from the Open Quantum Materials Database"}, "ground_state": {"method": "r²SCAN", "program": "our DFT code", "energy_above_hull_meV_per_atom": 3, "magnetic_order": "none"}, "notes_on_the_results": {"notes": ["A hybrid can put a charge's structures and spins in another order than r²SCAN does, and tends to favour bonds between anions. So any other one that r²SCAN had relaxed was to be repeated too, if by r²SCAN's differences of energy it would come within 0.2 eV of being stable in HSE06, or within 0.8 eV where it has more such bonds than r²SCAN's choice. That added two runs, at a charge of +2 and −2, but none of them changes the stable states.", "The level (+2/0) lies 0.00 eV above the valence-band top and 1.60 eV below the conduction-band bottom. It takes more than one electron at once, and there the charge +1 lies at most 0.00 eV higher (which is what a free hole adds to the charge of 0), so the size of any negative U isn't known.", "At a charge of −4, its 2 nearest P (at first 2.34 Å away) move about 0.2 Å inwards, and its 2 nearest As (at first 2.43 Å away) move about 0.35 Å inwards. At a charge of −2, one As atom nearby moves 1.6 Å towards the site, and then has 1 P at 2.38 Å, 1 Zn at 2.54 Å and 1 As at 2.54 Å. At a charge of 0, one As atom nearby moves 2.2 Å, into the empty site, and then has 2 P at 2.39 Å and 1 As at 2.49 Å. At a charge of +2, one P atom nearby moves 2.3 Å, into the empty site, and then has 1 P at 2.21 Å and 2 As at 2.35 Å.", "At a charge of −2 or above, the vacancy's holes can bond the anions around it in many ways. So further starting structures brought those anions together, or moved one towards the empty site. The most promising new structures, if any, were also relaxed in r²SCAN, and count where it finds them clearly lower. A still lower one isn't ruled out. That near the valence-band top, and at so high a charge, (+2/0) may not lie in the gap at all, given the error of the correction for the cell's size.", "At a charge of 0 it has in effect become As on Ge's site beside a vacancy of As. At a charge of +2 it has in effect become P on Ge's site beside a vacancy of P. No barrier to that change was calculated, so a plain vacancy may persist, with other levels. Only the nearest neighbours are listed, so longer bonds may be left out.", "Separate calculations, on this crystal or similar ones, suggest that, at a charge of −3 or −4, the vacancy may have a lower structure than this search found, in which an atom of another element has left its own site for the empty one. So the values that this is estimated to change most aren't given, and others may be off by some tenths of an eV. The other values and notes are for the structures that were found, which may persist behind a barrier that wasn't calculated."], "on_the_method": {"known_error": "This sort of defect wasn't checked systematically, but donors' levels deeper than 0.1 eV were 0.3 eV from measured ones on average, and anion vacancies' 0.5 eV."}}, "run_times": {"this_property": ["Our DFT code, r²SCAN single point (8 atoms, 60 k-points): 8 s on 4 vCPUs (AMD EPYC).", "Our DFT code, HSE06 single point with band energies (8 atoms, 100 k-points, bands at 3 k-points): 98 s on 16 vCPUs (AMD EPYC).", "Our DFT code, r²SCAN single point with band energies (8 atoms, 128 k-points, bands at 4 k-points): 13 s on 4 vCPUs (AMD EPYC).", "Our DFT code, r²SCAN DFPT Γ-point phonons, permittivity and Born charges with their ground state (8 atoms, 128 k-points, 432-point k-mesh for the density and further k-points of its own for the field's response): 1.7 min on 16 vCPUs (AMD EPYC).", "pydefect, finite-size charge corrections, 52 runs: 2 to 4 s each on 4 vCPUs, summing to 2.2 min.", "Its runs, timed or not, include those on the perfect crystal, and the semilocal search for the defect's structures."]}}